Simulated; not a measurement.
{"formula": "BaSiN2", "space_group": "Cmce", "property": "point defect", "of": {"defect": "interstitial Ba"}, "method": {"name": "HSE06 supercell at one k-point, with the atoms held where r²SCAN left them after a search in PBEsol, and corrected for its size", "program": "VASP 6.6.1, with our DFT code for the band gap and the permittivities, and pydefect 0.10.1 for the correction", "known_error": "This sort of defect wasn't checked systematically, but donors' levels deeper than 0.1 eV were 0.3 eV from measured ones on average, and anion vacancies' 0.5 eV."}, "notes": ["Charges from +2 to −2 were calculated, in a supercell of 64 atoms whose images lie 9.9 Å apart. There, at one mean-value k-point, away from Γ, VASP relaxed twelve defect structures with PBEsol, and then, with r²SCAN, the best at each charge that the defect held. A relaxation stops, often at its first step in the second functional, once it is predicted to gain under 4 meV more in the first or 8 meV in the second, and that gain is counted. One that runs out of steps may have up to 50 meV left. The size correction (after Kumagai and Oba) uses a static permittivity of 14.2 to 15.8 by axis.", "Each charge's spin was chosen at a k-point that splits degenerate levels, and in PBEsol unless another came close there, so a higher one may be the true one. Only its likeliest places were calculated, so a lower one may have been missed. Only the nearest neighbours are listed, so longer bonds may be left out.", "The remaining notes are on the crystal's structure and ground state.", "The gap in r²SCAN is typically 20 to 30% too narrow, by our tests."], "caution": "Some of these results are doubtful; see the notes after them.", "structure": {"cell": {"a": 5.612, "b": 11.447, "c": 7.594}, "sites": [["Ba", "8f", 0, 0.1639, 0.0639], ["Si", "8f", 0, 0.0487, 0.6402], ["N", "8e", 0.25, 0.4045, 0.25], ["N", "8f", 0, 0.1012, 0.4201]], "relaxed_in": "r²SCAN", "starting_structure": "a measured one from the Crystallography Open Database"}, "values": {"host_band_gap_eV": 4.12, "stable_charges": [2, 1, 0], "further_charges_may_be_stable": true, "transition_levels": [{"charges": "+2/+1", "above_valence_band_eV": 2.5, "below_conduction_band_eV": 1.62}, {"charges": "+1/0", "above_valence_band_eV": 3.01, "below_conduction_band_eV": 1.11}]}, "ground_state": {"method": "r²SCAN", "program": "our DFT code", "energy_above_hull_meV_per_atom": 0, "magnetic_order": "none"}, "notes_on_the_results": {"notes": ["VASP then ran HSE06 on five of the defect's structures and on the perfect cell, with the atoms held. Those are the states that were stable in r²SCAN or might become so, and the hybrid hasn't tested any other charge. The valence-band top is the perfect cell's highest level, moved by r²SCAN's step from its k-point to the true top, and the gap of 4.1 eV is HSE06's by our DFT code.", "The study in r²SCAN has these doubts. A charge more negative than 0 would be unusual for this defect, and isn't counted. Whether a charge more negative than 0 is stable isn't known, since that turns on an energy that this method can't give. The hybrid ran only on its structures, so a level beside a charge of −1 isn't settled here either.", "As the Fermi level rises through the gap, the defect's charge seems to go from +2 to +1, then 0, then −1. (+2/+1) lies 2.50 eV above the valence-band top and 1.62 eV below the conduction-band bottom. (+1/0) lies 3.01 eV above the valence-band top and 1.11 eV below the conduction-band bottom. (0/−1) isn't settled, and came out 3.46 eV above the valence-band top and 0.66 eV below the conduction-band bottom.", "Counting from the valence-band top, the study from r²SCAN's energies, in the same gap, has (+2/+1) at 2.52 eV; (+1/0) at 3.04 eV; (0/−1) at 3.49 eV. Not all of that study's levels are settled.", "At a charge of +2, it has 4 N at 2.42 to 2.86 Å, 1 Si at 2.82 Å and 1 Ba at 2.90 Å, and one Ba atom has moved 1.1 Å away from it. At a charge of +1, with one unpaired electron and 65% of the atoms' spin on two Ba, it has 5 N at 2.48 to 2.93 Å, 1 Si at 2.76 Å and 1 Ba at 2.84 Å, and one Ba atom has moved 1.2 Å away from it. At a charge of 0, with two unpaired electrons and 59% of the atoms' spin on two Ba, it has 5 N at 2.52 to 2.95 Å, 1 Si at 2.79 Å and 2 Ba at 2.80 to 3.06 Å, and one Ba atom has moved 1.2 Å away from it. At a charge of −1, with one unpaired electron and 55% of the atoms' spin on two Ba, it has 5 N at 2.54 to 2.93 Å, 1 Si at 2.75 Å and 3 Ba at 2.79 to 3.09 Å, and one Ba atom has moved 1.1 Å away from it.", "At a charge of −1 the defect has more electrons than its kind usually holds. The extra electrons may be trapped on the host's atoms beside it, and no run shows whether they would be lower if trapped far away.", "HSE06 often makes so wide a gap too narrow, by a few tenths of an eV or, in the widest, by over 2 eV, so levels may lie further from one edge or both than is given, and one just inside the true gap may be missed."]}, "run_times": {"this_property": ["Our DFT code, r²SCAN single point (16 atoms, 45 k-points): 7 s on 4 vCPUs (AMD EPYC).", "Our DFT code, HSE06 single point with band energies (16 atoms, 32 k-points, bands at 4 k-points): 44 s on 16 vCPUs (AMD EPYC).", "Our DFT code, r²SCAN single point with band energies (16 atoms, 90 k-points, bands at 4 k-points): 12 s on 4 vCPUs (AMD EPYC).", "Our DFT code, r²SCAN DFPT Γ-point phonons, permittivity and Born charges with their ground state (16 atoms, 45 k-points, further k-points of its own for the field's response): 33 s on 16 vCPUs (AMD EPYC).", "pydefect, finite-size charge corrections, 17 runs: 2 to 4 s each on 4 vCPUs (AMD EPYC), summing to 46 s.", "Its runs, timed or not, include those on the perfect crystal, and the semilocal search for the defect's structures."]}}